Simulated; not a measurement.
{"formula": "Cd2OS", "space_group": "I-42d", "property": "barrier to an ion's migration", "of": {"ion": "Cd", "charge": 2, "mechanism": "interstitial", "path": "the easiest"}, "method": {"name": "r²SCAN in a supercell, on paths from nudged elastic bands in the learned potential PET-MAD", "program": "The DFT code, with UPET 0.3.1 and ASE 3.30 for the paths", "known_error": "For insulators' own interstitials we have compared only four barriers with measurements, and plain r²SCAN was 0.2 to 0.4 eV too low for F in three fluorites, and 0.06 for Ag in AgBr."}, "notes": ["The barrier is the least energy, above the lowest form of one isolated interstitial, at which the hops that were found join into an endless path. The energy to make the interstitial, its binding to other defects, and zero-point motion are left out.", "The supercell has 64 atoms and repeats every 11.0 Å, with the crystal's lattice held. The interstitial is made by adding Cd²⁺, against a uniform background charge, so no polaron goes with it.", "The potential's own figures, the hops' lengths and the size corrections come from structures that the learned potential PET-MAD relaxed and DFT didn't. The potential was trained on r²SCAN, and has no notion of charge.", "Each energy has its own size correction, for the strain between the defect and its periodic copies, which the potential finds in a cell of 320 atoms.", "The search follows a limited number of forms and hops, and can miss a lower path.", "Fixed settings of the search for hops, unless a run says otherwise: BFGS relaxes the defect's forms to 0.015 eV/Å or for 150 steps, whichever comes first. Each hop is first relaxed halfway along, in up to 5 of the roomiest ways past the atoms in between. Only hops that may bear on a barrier, and a few more, get a band, by one of those ways. Another way gets one only if its middle lies below that band's top, so a lower way can be missed. A band starts with 5 to 9 images between its ends, and has springs of 1 eV/Å² and the improved tangent. FIRE moves it to 0.3 eV/Å or for 25 steps, and then, with its top image climbing and looser limits for the others, to 0.04 eV/Å or for 80 steps. A band that passes a resting place is split there. A top image that hasn't settled is then moved on its own, by BFGS. A hop is given up if its ends relax to other places, if over 0.12 eV/Å is left on its top image, or if an atom jumps over 2.2 Å between images. In a larger cell BFGS relaxes each form and saddle to 0.01 eV/Å or for 110 steps, with a saddle kept from moving along its unstable mode, or along its band if none is found. It counts as lost there if its fastest atom's distance to one of its 4 nearest neighbours changes by over 0.3 Å. Any band still running 120 minutes into the search is stopped, and so is any relaxation at 180 minutes.", "Fixed settings of the denser bands in PET-MAD: up to 12 hops that still have no saddle, and may decide the easiest path or the barrier that was asked for, get such bands from two starts, and keep the lower. Those have 7 to 35 images between their ends, whatever number the run has set, and springs of 5 eV/Å². FIRE moves them whole for up to 250 steps, and only then do their top images climb, by BFGS. They are given up 220 minutes into the search, and in this potential the search's other two limits on time are 180 minutes longer than usual.", "Fixed settings of DFT's correction of a hop: it takes up to 10 quasi-Newton steps, which start from the potential's force constants and move no atom over 0.2 Å. They end once the next is predicted to change the energy by under 0.02 eV, or 0.06 after the last that is allowed, and that change is added. A saddle whose first forces reach 0.15 eV/Å (rms) is also tested by a step off it, if any step is left.", "The remaining notes are on the crystal's structure and ground state.", "The gap of an oxide of Zn, Cd, In or tetravalent Sn in r²SCAN is often half the real one."], "values": {"barrier_eV": 0.26, "path_crosses_the_crystal": "along a, or along a like direction in a separate row", "hops_calculated_in_DFT": [{"between": "form A and form B", "atoms_move_in_step": false, "atoms_move_by_Å": [1.78, 1.48], "saddle_above_the_lowest_form_eV": 0.19}, {"between": "form A and form B", "atoms_move_by_Å": [1.47, 1.36], "saddle_above_the_lowest_form_eV": 0.26}], "energy_above_the_lowest_form_eV": {"form A": 0.0, "form B": 0.19}, "neighbours_of_the_ion_that_moves_farthest": {"at_the_limiting_saddle": "1 O at 2.15 Å and 2 S at 2.37 to 2.63 Å", "nearest_other_atom_there": "Cd at 2.92 Å", "nearest_O_there_had_they_not_moved": "2.10 Å"}, "size_correction_in_the_barrier_eV": -0.04, "by_the_learned_potential_alone": {"barrier_eV": 0.21, "energies_along_the_limiting_hop_without_size_correction_eV": [0.0, 0.07, 0.14, 0.2, 0.25, 0.23, 0.19], "limiting_hop_bows_by_Å": 0.2}}, "structure": {"cell": {"a": 5.477, "c": 10.806}, "sites": [["Cd", "8d", 0.1973, 0.25, 0.125], ["O", "4a", 0, 0, 0], ["S", "4b", 0, 0, 0.5]], "relaxed_in": "r²SCAN", "starting_structure": "a calculated one from the Alexandria database"}, "ground_state": {"method": "r²SCAN", "program": "dft", "energy_above_hull_meV_per_atom": 72, "magnetic_order": "none"}, "notes_on_the_results": {"notes": ["As the potential relaxes it, without DFT, the interstitial can rest in several forms. Form A is at (0.25, 0.25, 0.38), with 2 O at 2.23 Å and 2 S at 2.47 Å. Form B, which is 0.14 eV higher, is a pair of Cd atoms 2.89 Å apart, in place of one on a site of Cd. Form C, which is 0.24 eV higher, is at (0.00, 0.00, 0.25), with 3 O at 2.51 to 2.56 Å, 3 S at 2.61 to 2.66 Å and 4 Cd at 2.78 to 2.84 Å. Form D, which is 0.28 eV higher, is a pair of Cd atoms 2.87 Å apart, in place of one on a site of Cd.", "For the lowest interstitial, the other form and the other saddle, DFT's energy is that of a structure which the potential relaxed and DFT didn't, since DFT's forces on it were already small.", "On the potential's interstitial and saddle, r²SCAN found forces of 0.06 eV/Å (rms). Relaxing the saddle in r²SCAN moved atoms by up to 0.13 Å. That took 1 step for the saddle.", "Of 34 candidate hops, the potential has a finished band for 18. The search dropped 11 of the 34 beforehand, for lying over about 5 eV halfway or for sliding to another resting place. With no correction for the cell's size, it has the limiting hop's top at 0.25 eV. The lowest hops that this calculation left to the potential are one from form A to form D, in which 2 atoms move together, by 1.69 and 1.64 Å, with its top at 0.30 eV; one from form C to form D, of 1.30 Å, at 0.33 eV; one from form B to form C, in which 2 atoms move together, by 1.36 and 1.17 Å, at 0.34 eV. Those with no finished band include one from form C to form C, in which 2 atoms move, by 2.22 and 2.22 Å, whose roughly relaxed middle lies at 0.38 eV.", "By the potential alone, on structures that it relaxed and with its size corrections, joining hops into one network in the ab plane takes 0.08 eV more than its own easiest path.", "Joining hops into one network in all three directions takes 0.32 eV without a size correction, by a calculation that rests partly on structures which only the potential relaxed.", "In the supercell the potential has 0.25 eV for the saddle that limits its own easiest path, and on the same structures, with no atom moved, a second potential, PET-OMat, has 0.29 eV."]}, "run_times": {"this_property": ["The learned potential PET-MAD, relaxations and nudged elastic bands for an interstitial's hops, then single points of the smaller cell in PET-OMat (65 atoms, at least 18 paths, minima and saddles relaxed again with 321 atoms): 19 min on 16 vCPUs (AMD EPYC).", "The learned potential PET-MAD, finite-difference Hessian to precondition DFT's steps, 4 runs (65 atoms): 59 to 62 s each on 4 vCPUs (AMD EPYC), summing to 4.0 min.", "r²SCAN single point, 5 runs (65 atoms, 9 k-points, charged cell): 26 to 37 s each on 16 vCPUs (AMD EPYC), summing to 2.6 min.", "Together these used 6.1 vCPU-hours."]}}